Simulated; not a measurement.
{"formula": "Ba4PI3", "space_group": "Cmmm", "property": "electric field gradients and quadrupole couplings", "method": {"name": "r²SCAN+rVV10", "program": "dft", "known_error": "In our tests on 74 crystals, 83 quadrupole couplings of various elements lay typically 10% from the measured ones, and within 25% four times in five, though small ones can be far off."}, "notes": ["The gradients are for atoms at rest. Vzz is the tensor's principal value of largest size. A coupling is the size of eQVzz/h, for the isotope's tabulated quadrupole moment Q (Stone, IAEA, INDC(NDS)-0833, 2021). A site's number counts its element's sites in the structure's order.", "Spin–orbit coupling is left out, which can move the gradients at and beside I. In our tests it moved some heavy elements' by next to nothing, and Bi's in Bi₂Se₃ by over half."], "caution": "Some of these results are doubtful; see the notes after them.", "structure": {"cell": {"a": 9.902, "b": 13.742, "c": 4.762}, "sites": [["Ba", "4g", 0.2864, 0, 0], ["Ba", "4j", 0, 0.2706, 0.5], ["P", "2c", 0.5, 0, 0.5], ["I", "2d", 0, 0, 0.5], ["I", "4e", 0.25, 0.25, 0]], "relaxed_in": "r²SCAN+rVV10", "starting_structure": "a calculated one from the Alexandria database"}, "values": {"sites": {"Ba1": {"Vzz_1e21_V_per_m2": 6.14, "asymmetry": 0.61, "isotope": "137Ba", "quadrupole_coupling_size_MHz": 35.0, "highest_NQR_line_MHz": 18.6}, "Ba2": {"Vzz_1e21_V_per_m2": -5.78, "asymmetry": 0.01, "isotope": "137Ba", "quadrupole_coupling_size_MHz": 33.0, "highest_NQR_line_MHz": 16.5}, "P": {"Vzz_1e21_V_per_m2": -0.68, "asymmetry": 0.37}, "I1": {"Vzz_1e21_V_per_m2": 1.9, "asymmetry": 0.74, "Vzz_axis": "along b (towards a neighbouring Ba)", "isotope": "127I", "quadrupole_coupling_size_MHz": 31.6, "highest_NQR_line_MHz": 8.74}, "I2": {"Vzz_1e21_V_per_m2": -1.4, "asymmetry": 0.62, "Vzz_axis": "towards a neighbouring Ba", "isotope": "127I", "quadrupole_coupling_size_MHz": 23.3, "highest_NQR_line_MHz": 6.55}}}, "ground_state": {"method": "r²SCAN+rVV10", "program": "dft", "energy_above_hull_meV_per_atom": 1, "magnetic_order": "none"}, "notes_on_the_results": {"notes": ["At I1, a coarser mesh of k-points changes the gradient by 5%.", "By Löwdin's projections, I1's p orbital along the axis of Vzz holds 1.78 electrons, and the two across it 1.78 each on average; I2's p orbital along the axis of Vzz holds 1.73 electrons, and the two across it 1.72 each on average. These counts move charge from anions to cations, so they compare only between sites with like neighbours, and to about 0.03 electron. In our tests an imbalance of under 0.2 electron followed the gradient poorly.", "At Ba1, Ba2 and P, a coarser mesh of k-points may change the gradient by up to a quarter, or by 0.04 × 10²¹ V/m² where it is small."]}, "run_times": {"this_property": ["r²SCAN+rVV10 single point with electric field gradients, 2 runs (8 atoms): 10 s (600 k-points) and 16 s (1,248 k-points) on 16 vCPUs (AMD EPYC).", "r²SCAN+rVV10 single point (8 atoms, 288 k-points): 15 s on 16 vCPUs (Intel Xeon).", "Together these used 11 vCPU-minutes."]}}